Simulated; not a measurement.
{"formula": "Ca2MgPt2Ga3", "space_group": "Cm", "property": "optical response and colour of a metal", "method": {"name": "r²SCAN", "program": "dft", "known_error": "In our tests on 21 metals, its reflectance near 633 nm missed the measured one by 4 percentage points in the median, but by 19 to 28 in copper, TiN and AuAl₂, and in an earlier test by 38 in VN."}, "notes": ["The spectrum is that of independent particles, without local fields or spin–orbit coupling. The free electrons' damping isn't calculated, but taken as 0.1 eV. The transitions between bands are smeared by 0.1 eV, and their lifetimes, which would smooth peaks and dips, are left out.", "A reflectance is a flat surface's at normal incidence, and the colour is that of its mirror reflection in daylight. They and ε are means over polarisations. The film is free-standing and has that mean ε, and the sunlight is AM1.5G. The sphere is far smaller than the wavelength, and a value for a range is a mean over photon energy.", "The lowest plasmon is taken as the first energy at which ε₁ rises through zero with an ε₂ under 2, or under 5 if that zero is sharp. The strongest peak of energy loss can lie far higher. Over 8 eV ε₁ often grazes zero, so the plasmon can be many eV wide, and another zero could have counted. Its energy hasn't been tested against measurement."], "structure": {"cell": {"a": 10.223, "b": 4.271, "c": 7.305, "beta": 90.82}, "sites": [["Ca", "2a", 0, 0, 0], ["Ca", "2a", 0.1338, 0, 0.5244], ["Mg", "2a", 0.4129, 0, 0.3214], ["Pt", "2a", 0.2794, 0, 0.0068], ["Pt", "2a", 0.8488, 0, 0.5305], ["Ga", "2a", 0.4165, 0, 0.7113], ["Ga", "2a", 0.7138, 0, 0.8295], ["Ga", "2a", 0.7248, 0, 0.2144]], "relaxed_in": "r²SCAN", "starting_structure": "a calculated one from the Open Quantum Materials Database"}, "values": {"unscreened_plasma_energy_of_free_electrons_eV": 4.26, "least_unscreened_plasma_energy_over_polarisations_eV": 3.09, "polarisation_of_plasmon_and_onset": "in the direction in which the crystal conducts best", "lowest_plasmon_eV": 13.16, "interband_onset_eV": null, "reflectance_percent": {"450 nm": 50, "550 nm": 49, "633 nm": 58, "650 nm": 61}, "permittivity_at_633_nm": {"ε1": -5.9, "ε2": 11}, "interband_ε2": {"0.5 eV": 80, "0.75 eV": 42, "1 eV": 30, "1.25 eV": 23, "1.5 eV": 23, "2 eV": 10, "3 eV": 11, "5 eV": 4.4}, "plasmonic_quality_−ε1/ε2_at_633_nm": 0.54, "colour_CIELAB": {"L*": 76, "a*": 5, "b*": 1, "C*": 5}, "sunlight_absorbed_by_an_opaque_piece_percent": 39, "daylight_through_a_10_nm_film_percent": 36, "width_of_hyperbolic_range_eV": 0.0, "absorption_of_a_small_sphere_in_water_um2_per_um3": {"400 to 700 nm": 21, "700 to 1350 nm": 5.5}, "mean_interband_ε2_from_800_to_2500_nm": 36}, "ground_state": {"method": "r²SCAN", "program": "dft", "energy_above_hull_meV_per_atom": 23, "magnetic_order": "none"}, "notes_on_the_results": {"notes": ["The free electrons' plasma energy is 4.26 eV (5.0 along b, 4.5 nearly perpendicular to the ab plane and 3.1 at 6° from a). The plasmon is given for light polarised in the direction in which the crystal conducts best. With the transitions between bands, the lowest plasmon lies at 13.16 eV, where that polarisation's ε₁ rises through zero and ε₂, with the free electrons' part, is 0.81.", "For light polarised in the direction in which the crystal conducts best, the ε₂ of the transitions between bands is already over 1 at 0.3 eV, the lowest energy that is looked at, so no onset is given. A clear window, in which it stays under 1 just above the plasmon, is looked for only where the plasmon lies under 5 eV.", "At 633 nm, by axis, ε is −11 + 12i along b, −7.9 + 8.8i at 4° from c and 1.7 + 11i nearly perpendicular to the bc plane. Depending on the polarisation, the reflectance runs from 42 to 69%, a contrast of 27 points.", "The absorption of a small sphere of it in water has no strong, clear peak between 0.5 and 5 eV, but rises to 104 μm² per μm³ by 5 eV. The sphere's plasmon needs ε₁ near −3.5 and a small ε₂.", "From 5.56 eV to 6.75 eV, ε₁ is negative for one polarisation and positive for another, and that is the widest of several such stretches. But to count as hyperbolic it has to be larger in size than ε₂ in both, and no such range is 0.05 eV wide. Within that stretch it comes nearest at 5.88 eV, where ε is −0.70 + 3.6i at 16° from c and 0.80 + 4.2i at 16° from a."]}, "run_times": {"this_property": ["r²SCAN single point with independent-particle optics (8 atoms, 360 k-points, 121 bands, k·p interpolation between the k-points): 3.1 min on 4 vCPUs (AMD EPYC)."]}}